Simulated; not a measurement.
{"formula": "KAsF6", "space_group": "R-3m", "property": "point defect", "of": {"defect": "Ba on K's site"}, "method": {"name": "r²SCAN supercell at one k-point, searched from several starting structures in PBEsol, relaxed in VASP, given its energies by single points in our DFT code, corrected for its size, and set against HSE06's band edges", "program": "VASP 6.6.1 for the supercells' structures, with our DFT code for their energies, our DFT code for the band edges and the permittivity, and pydefect 0.10.1 for the correction", "known_error": "Twenty donors' levels were 0.15 eV from measured ones on average, but the seven deeper than 0.1 eV were 0.4 off and the worst 1.4; formation energies were 0.5 eV off for Schottky and Frenkel pairs, nearly all in halides, and a like calculation of neutral oxygen vacancies was 0.8 eV off. All those tests but the oxygen vacancies' had VASP's energies for the supercells, and not our DFT code's. The cells weren't relaxed again in our DFT code, which would usually change the energies only slightly."}, "notes": ["Charges from +1 to −1 were calculated, in a supercell of 64 atoms whose images lie 9.8 Å apart. There, at one mean-value k-point, away from Γ, VASP relaxed eleven defect structures with PBEsol, and then, with r²SCAN, the best at each charge that the defect held. A relaxation stops, often at its first step in the second functional, once it is predicted to gain under 4 meV more in the first or 8 meV in the second, and that gain is counted. One that runs out of steps may have up to 50 meV left. The size correction (after Kumagai and Oba) uses a static permittivity of 4.6 to 5.3 by axis.", "The remaining notes are on the crystal's structure and ground state.", "A measured crystal that otherwise matches it is reported with a distortion to a lower symmetry, which the calculated one lacks.", "The gap of a halide in r²SCAN is typically 25 to 35% too narrow, by our tests."], "caution": "Some of these results are doubtful; see the notes after them.", "values": {"host_band_gap_eV": 7.96, "stable_charges": null, "transition_levels": [{"charges": "+1/0", "above_valence_band_eV": null, "below_conduction_band_eV": null}, {"charges": "0/-1", "above_valence_band_eV": null, "below_conduction_band_eV": null}], "formation_energy_with_fermi_level_at_valence_band_top_eV": {"+1": -4.88, "0": null, "-1": 7.62}, "formation_energy_with_fermi_level_in_mid_gap_eV": -0.9, "growth_for_these_energies": {"favours_the_defect": "most", "chemical_potentials_from_elements_at_0_K_eV": {"Ba": -7.12, "K": -3.88}, "in_equilibrium_with": ["solid Ba(AsF₆)F (structure by analogy)", "solid BaAsF₅ (structure by analogy)"]}, "unpaired_electrons": {"+1": 0, "0": 1, "-1": 0}}, "structure": {"cell": {"a": 7.376, "c": 7.153}, "sites": [["K", "3a", 0, 0, 0], ["As", "3b", 0, 0, 0.5], ["F", "18h", 0.1104, 0.8896, 0.6424]], "relaxed_in": "r²SCAN", "starting_structure": "a calculated one from the Materials Project"}, "ground_state": {"method": "r²SCAN", "program": "our DFT code", "energy_above_hull_meV_per_atom": 0, "magnetic_order": "none"}, "notes_on_the_results": {"notes": ["Aligned by the mean electrostatic potential, HSE06's valence-band top lies 1.17 eV below r²SCAN's, and its conduction-band bottom 0.51 eV above r²SCAN's, whose gap is 6.28 eV with the supercell's settings. Unless it is said below, a deep level stays put while those edges move, so its depth changes by that edge's shift.", "The formation energies and levels are from single points in our DFT code with r²SCAN, at the same k-point, on the structures that VASP relaxed: the perfect cell's and the defect's at charges of +1, 0 and −1, and also as the trapped electron distorts it. The elements' energies are our DFT code's too, as the chemical potentials are. The structures, the spins, the orbitals that decide which states count and the relaxation that follows a capture are VASP's. So are r²SCAN's own gap and band edges above.", "The charges' crossing (+1/−1) lies 6.25 eV above the valence-band top.", "At a charge of +1, it has 12 F at 2.80 to 2.87 Å, where K had 12 F at 2.85 to 2.92 Å. At a charge of −1, it has 12 F at 2.55 to 3.11 Å, where K had 12 F at 2.85 to 2.92 Å, and lies 0.3 Å off the site. At a charge of 0 the defect has the localised electron. 33% of its orbital is on one As, with 66% in all on six F nearby. The As's 6 bonds to F, of 1.73 to 1.76 Å, lengthen by between 0.10 and 0.20 Å.", "The following capture's numbers are only for information, and aren't settled, since the energy of one of its two charges isn't. At a charge of 0 the defect can capture a hole from the valence-band top, which frees 5.08 eV. The atoms then move, by 3.1 amu^½ Å in mass-weighted distance, and give 2.29 eV to phonons, so the emission peaks at 2.79 eV. Of that relaxation, 0.48 eV is the correction for the cell's size, mostly for the ions' polarisation beyond it. The motion and its forces are only those within the cell. By the forces that set off that motion, the phonons' mean energy is 57 meV, and so the Huang–Rhys factor is 40. That makes the band 0.85 eV wide at half its height in the cold, and 0.95 eV at 300 K. The two states' parabolas cross 0.85 eV up, which is the classical barrier to capture without light. Any error in HSE06's gap passes into these energies.", "At a charge of 0 the electron is loosely trapped. In our tests such ones came out up to 1.1 eV deeper than in HSE06, so that charge's energy and levels aren't settled.", "These numbers aren't settled, and are only for information. The charges that came out stable are +1, 0 and −1. With the Fermi level at the valence-band top, the formation energy came out at 0.20 eV at a charge of 0. A localised carrier's energy is from an orbital of the distorted cell without it, and moves with its band edge from r²SCAN to HSE06. Counted from the valence-band top, the runs put the level (+1/0) at 5.08 eV and the level (0/−1) at 7.42 eV.", "F₂ is taken as no richer than at 1000 K and 1 bar, and all else is at 0 K. With the Fermi level less than 4.88 eV above the valence-band top, or less than 0.34 eV below the conduction-band bottom, its energy is below zero, so it would form until it had pushed the Fermi level back.", "Only the nearest neighbours are listed, so longer bonds may be left out. HSE06 often makes so wide a gap too narrow, by a few tenths of an eV or, in the widest, by over 2 eV, so levels may lie further from one edge or both than is given, and one just inside the true gap may be missed. The edges' error also passes into the formation energies of charged states, and of those with a shallow or localised carrier.", "Another form of this crystal is 2 meV per atom lower, so this one may be unstable to a distortion that this supercell can't hold."]}, "run_times": {"this_property": ["Our DFT code, r²SCAN single point (8 atoms, 100 k-points): 7 s on 4 vCPUs (AMD EPYC).", "Our DFT code, HSE06 single point (8 atoms, 54 k-points): 8 s on 16 vCPUs (AMD EPYC).", "Our DFT code, r²SCAN single point with band energies (8 atoms, 160 k-points, bands at 4 k-points): 10 s on 4 vCPUs (AMD EPYC).", "Our DFT code, r²SCAN DFPT Γ-point phonons, permittivity and Born charges with their ground state (8 atoms, 100 k-points, further k-points of its own for the field's response): 16 s on 16 vCPUs (AMD EPYC).", "pydefect, finite-size charge corrections, 15 runs: 2 to 4 s each on 4 vCPUs (AMD EPYC), summing to 36 s.", "Our DFT code, r²SCAN single point, 5 runs (64 atoms, 1 k-point): from 20 s to 43 s (spin-polarised) on 4 vCPUs (Intel Xeon), summing to 2.3 min.", "Our DFT code, r²SCAN single point with band energies (8 atoms, 160 k-points, bands at 18 k-points): 8 s on 4 vCPUs (Intel Xeon).", "Its runs, timed or not, include those on the perfect crystal, and any on an element, but not those behind its hull of competing phases."]}}